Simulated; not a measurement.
{"formula": "Cs3SrCd2Cl9", "space_group": "P-3m1", "property": "Bader charges", "method": {"name": "r²SCAN+rVV10, with Bader's analysis of the density", "program": "our DFT code", "known_error": "In our tests on over 100 crystals, our DFT code's and VASP's mean charges of an element differed by 0.01 e in the median, and by about 0.3 e at most, in perchlorates, where our DFT code's match a calculation with all the electrons."}, "notes": ["Sites are numbered by element in the order of the structure's list, and are given only where an element's atoms differ by 0.05 e or more.", "A Bader charge is not an oxidation state: in a salt it's usually smaller, and in an alloy it also counts how the atoms share the space.", "Our own script averages the atoms' charges, and gives any maximum of the density on a bond between two like atoms of a non-metal or metalloid to those atoms.", "The remaining notes are on the crystal's structure and ground state.", "The gap of a halide in r²SCAN+rVV10 is typically 25 to 35% too narrow, by our tests."], "values": {"mean_charges_e": {"Cs": 0.88, "Sr": 1.6, "Cd": 1.24, "Cl": -0.75}, "charges_of_unlike_sites_e": {"Cl1": -0.71, "Cl2": -0.77}, "mean_basin_volumes_Å3": {"Cs": 38.9, "Sr": 17.6, "Cd": 15.4, "Cl": 32.5}}, "structure": {"cell": {"a": 7.548, "c": 9.287}, "sites": [["Cs", "1a", 0, 0, 0], ["Cs", "2d", "1/3", "2/3", 0.3265], ["Sr", "1b", 0, 0, 0.5], ["Cd", "2d", "1/3", "2/3", 0.8428], ["Cl", "3e", 0.5, 0, 0], ["Cl", "6i", 0.1731, 0.8269, 0.6779]], "relaxed_in": "r²SCAN+rVV10", "starting_structure": "a calculated one from the Alexandria database"}, "ground_state": {"method": "r²SCAN+rVV10", "program": "our DFT code", "energy_above_hull_meV_per_atom": 13, "magnetic_order": "none"}, "run_times": {"this_property": ["Our DFT code, r²SCAN+rVV10 single point with Bader charges (15 atoms, 100 k-points): 16 s on 4 vCPUs (AMD EPYC)."]}}